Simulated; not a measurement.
{"formula": "Cu2TiSe3", "space_group": "P2_1/m", "property": "band gap", "method": {"name": "HSE06, without phonons or spin–orbit coupling, but for the values that name the coupling", "program": "dft", "known_error": "In our tests on nine compounds of Cu with an early transition metal, HSE06 was usually too wide, by 0.3 eV on average, and in two such oxides of Ag it was within 0.25."}, "notes": ["HSE06's band edges were sought on its k-mesh, at points where the ground state's bands lie at or near their edges, and where its own levels pointed to a narrower gap. So a place that symmetry doesn't fix is usually taken from those bands, and is only rough.", "The change that spin–orbit coupling makes to the gap is from HSE06 made self-consistent with it.", "Coordinates of k are in the reciprocal axes of the conventional cell."], "values": {"band_gap_eV": 0.9, "gap_type": "indirect", "valence_top_at": "zone-boundary point k = (0.5, 0, 0)", "conduction_bottom_at": "near k = (0.21, 0, −0.38)", "least_direct_gap_eV": 0.94, "least_direct_gap_at": "near k = (0.21, 0, −0.38)", "band_gap_with_spin_orbit_eV": 0.9, "least_direct_gap_with_spin_orbit_eV": 0.94}, "structure": {"cell": {"a": 6.97, "b": 3.629, "c": 9.771, "beta": 101.32}, "sites": [["Cu", "2e", 0.059, 0.25, 0.4263], ["Cu", "2e", 0.5939, 0.25, 0.0813], ["Ti", "2e", 0.2386, 0.25, 0.7089], ["Se", "2e", 0.5727, 0.25, 0.827], ["Se", "2e", 0.7169, 0.25, 0.4812], ["Se", "2e", 0.9388, 0.25, 0.1765]], "relaxed_in": "r²SCAN+rVV10", "starting_structure": "a calculated one from the Alexandria database"}, "ground_state": {"method": "r²SCAN+rVV10", "program": "dft", "energy_above_hull_meV_per_atom": 32, "band_gap_eV": 0.26, "magnetic_order": "none"}, "notes_on_the_results": {"notes": ["The remaining notes are on the crystal's structure and ground state.", "The crystal lies 32 meV per atom above another structure of this formula, one built by analogy with a form of Cu₂TiTe₃, in space group C2/m."]}, "run_times": {"this_property": ["HSE06 single point with band energies, 5 runs (12 atoms): from 27 s (30 k-points, bands at 6 k-points) to 43 s (70 k-points, bands at 6 k-points) on 16 vCPUs (AMD EPYC), summing to 2.7 min.", "HSE06 single point, 2 runs (12 atoms): 24 s (30 k-points) and 33 s (70 k-points) on 16 vCPUs (AMD EPYC).", "r²SCAN+SOC single point with band energies (12 atoms, 48 k-points, with a search for the band edges over many further k-points): 17 s on 16 vCPUs (AMD EPYC).", "HSE06+SOC single point with band energies, 3 runs (12 atoms, 30 k-points): from 1.8 min (bands at 3 k-points) to 3.2 min (bands at 10 k-points) on 32 vCPUs (AMD EPYC), summing to 7.3 min.", "r²SCAN single point, 2 runs (12 atoms): 17 s (48 k-points) and 25 s (150 k-points) on 4 vCPUs (AMD EPYC).", "r²SCAN single point with band energies (12 atoms, 100 k-points, bands at 157 k-points): 14 s on 16 vCPUs (AMD EPYC).", "r²SCAN single point with band energies, 2 runs (12 atoms, 100 k-points): 19 s (bands at 11 k-points) and 31 s (bands at 17 k-points) on 4 vCPUs.", "Together these used 5.1 vCPU-hours."]}}